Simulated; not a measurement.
{"formula": "CaSeO4", "space_group": "P2_1/c", "property": "orbital make-up of the electronic states", "method": {"name": "r²SCAN, with Löwdin's projections of the states", "program": "our DFT code", "known_error": "In our tests on 61 crystals, our DFT code and VASP agreed within 0.05 eV on a centre and 1 point on a share nine times in ten, but another choice of orbitals often changes a share by 10 to 60% of itself, and typically moves a centre by 0.1 eV, or by 0.3 for an early metal's d and 0.7 for a metal's p."}, "notes": ["Our DFT code projects the states on free atoms' orbitals, made orthogonal by Löwdin's method, and our own script averages over energy, so counts and shares are approximate.", "A shell's centre is the mean energy of the middle 80% of its filled states, over all its element's atoms, and its marks are the means around their 10% and 90% points. Its count includes its share of the bonds, so a formally empty shell has one too.", "What a shell has below the lowest energy that is counted, as in the 2s bands of N, O and F, is left out, so its count can be short.", "Energies are from the valence-band top, and states are counted down to −12 eV. A shell may have gaps between its marks, so its centre is a mean and needn't be a level. Weight in a distant band can pull a mark far out, and the centre too.", "The shares of the highest filled and the lowest empty state are means over any states that are degenerate with them. Those within 0.3 eV can differ, since a flatter band nearby can outweigh that state.", "The empty d shell of Ca is projected on for the shares, and not for the counts.", "The d shell of Ca is wide enough to take in part of the neighbours' states, so its weight in the filled states can be too high.", "These states are calculated without spin–orbit coupling, which would split Se 4p.", "The remaining notes are on the crystal's structure and ground state.", "A crystal with this formula and space group has been made, but this one began from another, predicted structure, and needn't have the same arrangement of atoms.", "The gap in r²SCAN is typically 20 to 30% too narrow, by our tests."], "caution": "Some of these results are doubtful; see the notes after them.", "structure": {"cell": {"a": 6.901, "b": 6.005, "c": 9.687, "beta": 121.35}, "sites": [["Ca", "4e", 0.1967, 0.1382, 0.3628], ["Se", "4e", 0.2308, 0.7012, 0.5545], ["O", "4e", 0.0026, 0.6875, 0.8949], ["O", "4e", 0.1754, 0.687, 0.7001], ["O", "4e", 0.2953, 0.0402, 0.0143], ["O", "4e", 0.4317, 0.6151, 0.0958]], "relaxed_in": "r²SCAN", "starting_structure": "a calculated one from the Alexandria database"}, "values": {"filled_shells": {"Se 4p": {"electrons_per_atom": 1.4, "centre_eV": -5.08, "lower_mark_eV": -5.4, "upper_mark_eV": -3.7}, "O 2p": {"electrons_per_atom": 5.0, "centre_eV": -1.93, "lower_mark_eV": -5.4, "upper_mark_eV": -0.3}}, "shares_within_0.3_eV_of_the_valence_band_top_percent": {"O 2p": 98, "Ca 3d": 1, "the rest": 1}, "shares_within_0.3_eV_of_the_conduction_band_bottom_percent": {"O 2p": 31, "Ca 3d": 1, "the rest": 68}, "shares_of_the_highest_filled_state_percent": {"O 2p": 98, "Ca 3d": 1, "the rest": 1}, "shares_of_the_lowest_empty_state_percent": {"O 2p": 27, "Ca 3d": 1, "the rest": 72}}, "ground_state": {"method": "r²SCAN", "program": "our DFT code", "energy_above_hull_meV_per_atom": 31, "magnetic_order": "none"}, "notes_on_the_results": {"notes": ["The rest of the states lies in shells that aren't named, such as most elements' outer s, or in no orbital, as between the atoms. At the conduction-band bottom it is so large that the named shells are a poor description. Most metals' empty p shells aren't projected on, so their neighbours' counts and shares take in part of that weight.", "The remaining notes are on the crystal's structure and ground state.", "The crystal lies 31 meV per atom above another structure of this formula, one from the Materials Project in space group Cmce."]}, "run_times": {"this_property": ["Our DFT code, r²SCAN single point with density of states, 2 runs (24 atoms, 48 k-points, 567-point k-mesh for the density of states): 61 to 71 s each on 16 vCPUs (Intel Xeon).", "Of these, the runs added for the analysis of the shells (methods run: r²SCAN) used 19 vCPU-minutes.", "Of these, the runs added for the analysis of the band edges (methods run: r²SCAN) used 16 vCPU-minutes.", "A calculation may also rest on runs that weren't added for it."]}}